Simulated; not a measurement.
{"formula": "LiEuPSe4", "space_group": "Ama2", "property": "the f ion's valence, multiplet and levels, and the gap that they leave", "method": {"name": "the Hubbard-I limit, starting from the crystal as relaxed in r²SCAN+rVV10", "program": "Elk 10.2.4; Quantum ESPRESSO 7.5 for the free ion's tabulated level and orbital", "run_in": "PBEsol", "as_run": ["Hubbard-I limit, from all-electron PBEsol without spin in Elk, with Eu's 4f electrons held in its core. The model omits their mixing with the bands, and their crystal field. The count is changed on every Eu at once, so a dilute one's levels may differ."], "by_quantity": ["band gap: PBEsol with Hubbard-I f levels; probably, if the other bands' is wider than in PBEsol", "effective moment of the f ion: the free ion's multiplets, at 300 K", "valence of the f ion: Hubbard-I limit"], "in_general": "All-electron PBEsol holds the f electrons in the core. Half an electron more or fewer gives the energy to gain or lose one. The free ion's multiplets are added, scaled to the lanthanides' measured spectra and ionisation energies (NIST). Mixing, crystal field and relaxation are left out. The loss energy is within 0.4 eV of EuO's and Ce₂O₃'s measured gaps, the gain energy 1 eV under Eu₂O₃'s (arXiv:1203.6771, cond-mat/0503667). Elk gives the crystal's levels, Quantum ESPRESSO the free ion's level and orbital, and TRIQS its multiplets. Our own scripts integrate the orbital's repulsion, add these up and choose the valence.", "caveats": ["The f level, and any gap that it sets, moves by about 0.3 eV with the size of the sphere in which the f electrons are held."]}, "notes": ["Hubbard-I limit, from all-electron PBEsol without spin in Elk, with Eu's 4f electrons held in its core. The model omits their mixing with the bands, and their crystal field. The count is changed on every Eu at once, so a dilute one's levels may differ.", "The free ion's ground multiplet is ⁸S7/2, with g = 1.99 and a saturated moment of 7.0 μB, and the next lies 3.2 eV higher. Its effective moment at 300 K is 7.9 μB."], "structure": {"cell": {"a": 9.756, "b": 9.84, "c": 7.331}, "sites": [["Li", "4a", 0, 0, 0], ["Eu", "4a", 0, 0, 0.4737], ["P", "4b", 0.25, 0.2097, 0.9842], ["Se", "4b", 0.25, 0.0231, 0.1605], ["Se", "4b", 0.25, 0.3909, 0.1619], ["Se", "8c", 0.0594, 0.209, 0.8175]], "relaxed_in": "r²SCAN+rVV10", "starting_structure": "a calculated one from the Materials Project"}, "values": {"f_ion's_valence_in_the_Hubbard-I_limit": 2, "energy_to_lift_an_f_electron_into_the_empty_bands_in_the_Hubbard-I_limit_in_eV": 2.0, "energy_to_bring_an_electron_from_the_filled_bands_into_the_f_shell_in_the_Hubbard-I_limit_in_eV": null, "gap_in_the_Hubbard-I_limit_where_it_is_zero_or_a_4f_level_sets_it_in_eV": "2.0 (probably, if the other bands' is wider than in PBEsol)", "PBEsol_gap_of_the_bands_other_than_f_at_the_valence_in_the_Hubbard-I_limit_in_eV": 0.9, "free_f_ion's_effective_moment_at_300_K_in_μB": 7.9}, "notes_on_the_results": {"notes": ["Eu is divalent here, with seven 4f electrons. For each Eu, it would cost 2.0 eV to lift one into the empty bands. The cost of adding one to a divalent ion is too high to be calculated.", "With divalent Eu, the other bands have a gap of 0.9 eV, which PBEsol usually makes 1 to 2 eV too small. Since the other bands' true gap is wider, the smallest is probably that from 4f to the empty bands, here 2.0 eV."], "on_the_method": {"caveats": ["Since the other bands' true gap is wider, the smallest is probably that from 4f to the empty bands, here 2.0 eV."]}}, "run_times": {"this_calculation": ["Elk, PBEsol all-electron ground state with f electrons in the core, 2 runs (14 atoms): 6.8 to 9.8 min each on 16 vCPUs (Intel Xeon)."]}}